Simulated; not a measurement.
{"formula": "Ba2MnS3", "space_group": "Pnma", "property": "surface energy and band edges", "of": {"face": "(0 0 1)", "terminations": ["Ba, with S at 0.27 Å beneath it as cut", "Mn, with S at 0.54 Å beneath it as cut"]}, "method": {"name": "r²SCAN+rVV10 on a slab, with HSE06 for the band edges that are marked so", "program": "dft", "known_error": "Magnets with a gap are untested, and on ten faces of other crystals ionisation energies were on average 0.8 eV too low in r²SCAN and 0.4 eV off in HSE06, and up to 1.7 and 1.1 too low."}, "notes": ["Those differ slightly, which adds to the error of any difference between the runs, and can by itself fail a check.", "The slab was started in the crystal's magnetic order, and no other was tried at the face.", "The moments are sizes, for each element's outermost atoms, however deep those lie. Each is within a sphere whose radius is about 0.4 of its atom's shortest bond, so a change in that bond at the face changes the value by that alone.", "The cut breaks 10.6 Ba–S (3.20 to 3.26 Å) and 2.6 Mn–S (2.41 Å) bonds per nm², for the two new faces together.", "The slab's two sides differ, so its energy and stress are their means, and any pair of numbers is in the order of the terminations.", "The slab's atoms weren't shaken in DFT, so any distortion that orders the orbitals at the face may have been missed. In our tests with a U on six faces whose ions have a choice of orbitals, shaking lowered two surface energies, by 12 and 23%.", "The slab is bare and stoichiometric. A learned potential (PET-OMat) chose its cut and starting positions, from which r²SCAN+rVV10 relaxed it, with its middle held. A reconstruction may have been missed.", "The remaining notes are on the crystal's structure and ground state.", "Without a U, the gap in r²SCAN+rVV10 of a compound with moments on an open d shell can be several times too narrow.", "r²SCAN+rVV10 can choose the wrong magnetic order, or give one to a crystal that really has none."], "values": {"mean_surface_energy_J_per_m2": 0.66, "ionisation_energy_eV": [3.87, 5.01], "electron_affinity_eV": [1.9, 3.04], "ionisation_energy_hse06_eV": [4.38, 5.46], "electron_affinity_hse06_eV": [1.6, 2.68], "mean_tensile_surface_stress_averaged_over_directions_N_per_m": 0.5, "outer_atoms_move_out_from_slab_middle_A": [{"Ba": -0.23}, {"Mn": -0.4}], "moment_within_spheres_of_topmost_atoms_μB": [{"Mn": 4.07}, {"Mn": 4.09}], "their_moment_within_spheres_in_the_crystal_μB": [{"Mn": 4.09}, {"Mn": 4.09}]}, "structure": {"cell": {"a": 8.795, "b": 4.295, "c": 17.057}, "sites": [["Ba", "4c", 0.0814, 0.25, 0.2131], ["Ba", "4c", 0.2417, 0.25, 0.9557], ["Mn", "4c", 0.1267, 0.25, 0.6326], ["S", "4c", -0.0053, 0.25, 0.3989], ["S", "4c", 0.1808, 0.25, 0.7709], ["S", "4c", 0.372, 0.25, 0.5723]], "relaxed_in": "r²SCAN+rVV10", "starting_structure": "a measured one from the Crystallography Open Database", "slab": {"atoms": 96, "thickness_A": 34.1, "surface_cell": {"a": 8.59, "b": 8.8, "gamma": 90.0}}}, "ground_state": {"method": "r²SCAN+rVV10", "program": "dft", "energy_above_hull_meV_per_atom": 0, "magnetic_order": "antiferromagnetic"}, "run_times": {"this_property": ["The learned potential PET-OMat, first guess at the structure, which DFT may not use (48 atoms): 7 s on 4 vCPUs (AMD EPYC).", "The learned potential PET-OMat, screening and relaxations of candidate slabs, 4 runs: from 1.7 min (at most 96 atoms, 1 face) to 8.3 min (at most 200 atoms, 8 faces) on 16 vCPUs (AMD EPYC), summing to 18 min.", "r²SCAN+rVV10 single point, 16 runs (spin-polarised): from 25 s (48 atoms, 18 k-points) to 10 min (144 atoms, 6 k-points, cell with vacuum) on 16 vCPUs (AMD EPYC), summing to 40 min.", "r²SCAN+rVV10 relaxation in a fixed cell, 8 runs (spin-polarised, cell with vacuum): from 42 s (48 atoms, 4 k-points, 4 steps) to 5.0 min (144 atoms, 2 k-points, 5 steps) on 16 vCPUs (AMD EPYC), summing to 20 min.", "r²SCAN+rVV10 single point with band energies, 5 runs (spin-polarised): from 24 s (48 atoms, 8 k-points, bands at 1 k-point) to 24 min (144 atoms, 6 k-points, bands at 14 k-points, cell with vacuum) on 16 vCPUs (AMD EPYC), summing to 55 min.", "HSE06 single point (48 atoms, 4 k-points, spin-polarised): 33 s on 32 vCPUs (AMD EPYC).", "HSE06 single point, 4 runs (spin-polarised, cell with vacuum): from 33 min (48 atoms, 4 k-points) to 2.7 h (96 atoms, 2 k-points) on 32 vCPUs, summing to 7.9 h.", "Together these used 287 vCPU-hours.", "These runs were for 4 cuts of its faces together."]}}